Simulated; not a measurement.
{"formula": "C30H32N2O8", "space_group": "P-1", "property": "spin–orbit splittings at the band edges", "method": {"name": "r²SCAN with spin–orbit coupling", "program": "dft", "known_error": "In our tests on 11 semiconductors with no atom heavier than tellurium, r²SCAN's split-off energies were typically 5% under the measured ones (in Carrier and Wei, arXiv:cond-mat/0403409), while its gaps are usually too narrow, and its spin splittings have had only one test against measurement (Sakano et al., arXiv:1205.3005)."}, "notes": ["The bands, and so the gap, were made self-consistent with spin–orbit coupling, with no atom moved.", "The crystal has an inversion, which with time reversal keeps every level twofold, so no band's spins are split.", "Coordinates of k are in the reciprocal axes of the conventional cell.", "The remaining notes are on the crystal's structure and ground state.", "In a crystal of molecules, the gap in r²SCAN+rVV10 was typically 35 to 45% narrower than by G₀W₀ in our tests."], "caution": "The crystal's structure or ground state is in some doubt; see the notes after the results.", "structure": {"cell": {"a": 7.81, "b": 9.05, "c": 9.669, "alpha": 106.8, "beta": 103.98, "gamma": 89.08}, "sites": [["C", "2i", 0.0281, 0.0131, 0.0795], ["C", "2i", 0.0634, 0.9435, 0.2884], ["C", "2i", 0.116, 0.14, 0.2015], ["C", "2i", 0.1355, 0.0929, 0.3341], ["C", "2i", 0.1563, 0.3282, 0.5514], ["C", "2i", 0.194, 0.2808, 0.1933], ["C", "2i", 0.1992, 0.1769, 0.4929], ["C", "2i", 0.2107, 0.4, 0.705], ["C", "2i", 0.2367, 0.6285, 0.9076], ["C", "2i", 0.2962, 0.6298, 0.3598], ["C", "2i", 0.2927, 0.0956, 0.5883], ["C", "2i", 0.301, 0.32, 0.8007], ["C", "2i", 0.3391, 0.1667, 0.7412], ["C", "2i", 0.4037, 0.492, 0.3153], ["C", "2i", 0.4346, 0.9322, 0.7888], ["H", "2i", 0.0453, 0.8695, 0.354], ["H", "2i", 0.0602, 0.2062, 0.9293], ["H", "2i", 0.0819, 0.3912, 0.4793], ["H", "2i", 0.1672, 0.6155, 0.2808], ["H", "2i", 0.1794, 0.576, 0.976], ["H", "2i", 0.1979, 0.7468, 0.9226], ["H", "2i", 0.2759, 0.6457, 0.4711], ["H", "2i", 0.3247, -0.0219, 0.5412], ["H", "2i", 0.3365, 0.3703, 0.9203], ["H", "2i", 0.3665, 0.7334, 0.3604], ["H", "2i", 0.3808, 0.6285, 0.9404], ["H", "2i", 0.3031, 0.8738, 0.7367], ["H", "2i", 0.4242, 0.4768, 0.2047], ["H", "2i", 0.5033, 0.1046, 0.1139], ["H", "2i", 0.4833, 0.0958, 0.2911], ["H", "2i", 0.4684, 0.4978, 0.6057], ["O", "2i", 0.1597, 0.3333, 0.0861], ["O", "2i", 0.171, 0.5502, 0.7527], ["O", "2i", 0.3187, 0.3513, 0.3162], ["O", "2i", 0.4209, 0.0952, 0.843], ["N", "2i", -0.0019, 0.1015, 0.8616]], "relaxed_in": "r²SCAN+rVV10", "starting_structure": "a measured one from the Crystallography Open Database"}, "values": {"r²SCAN_gap_without_the_coupling_eV": 2.43, "r²SCAN_gap_with_the_coupling_eV": 2.43, "valence_top_at": "near k = (0.08, 0.33, 0)", "conduction_bottom_at": "zone-boundary point k = (0.5, 0.5, −0.5)", "valence_spin_splitting_meV": 0, "valence_spin_splitting_coefficient_α_eV_Å": 0, "conduction_spin_splitting_meV": 0, "conduction_spin_splitting_coefficient_α_eV_Å": 0}, "ground_state": {"method": "r²SCAN+rVV10", "program": "dft", "energy_above_hull_meV_per_atom": 203, "magnetic_order": "none"}, "notes_on_the_results": {"notes": ["Without the coupling, neither edge is a threefold level that lies clear of the other bands, so no split-off energy is given.", "The remaining notes are on the crystal's structure and ground state.", "Its volume ends 6% smaller and its cell's a ends 7% shorter than in the measured structure from which it began. The calculation leaves out thermal and zero-point expansion."]}, "run_times": {"this_property": ["r²SCAN single point, 2 runs (72 atoms): 10 s (18 k-points) and 28 s (75 k-points) on 16 vCPUs (Intel Xeon).", "r²SCAN single point with band energies, 2 runs (72 atoms, 18 k-points): 12 s (bands at 53 k-points) and 26 s (bands at 77 k-points) on 16 vCPUs.", "r²SCAN+SOC single point with band energies (72 atoms, 18 k-points, with a search for the band edges over many further k-points): 17 s on 16 vCPUs (AMD EPYC).", "Together these used 25 vCPU-minutes."]}}